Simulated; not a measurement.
{"formula": "Lu4Os7Ge6", "space_group": "Im-3m", "property": "orbital make-up of the electronic states", "method": {"name": "r²SCAN, with Löwdin's projections of the states", "program": "our DFT code", "known_error": "In our tests on 61 crystals, our DFT code and VASP agreed within 0.05 eV on a centre and 1 point on a share nine times in ten, but another choice of orbitals often changes a share by 10 to 60% of itself, and typically moves a centre by 0.1 eV, or by 0.3 for an early metal's d and 0.7 for a metal's p."}, "notes": ["Our DFT code projects the states on free atoms' orbitals, made orthogonal by Löwdin's method, and our own script averages over energy, so counts and shares are approximate.", "A shell's centre is the mean energy of the middle 80% of its filled states, over all its element's atoms, and its marks are the means around their 10% and 90% points. Its count includes its share of the bonds, so a formally empty shell has one too.", "Energies are from the Fermi level, and states are counted down to −12 eV, or −17 for Lu 5d, Ge 4s and Ge 4p. A shell may have gaps between its marks, so its centre is a mean and needn't be a level. Weight in a distant band can pull a mark far out, and the centre too.", "Densities of states are of both spins, and are converged to about 5%, except beside narrow peaks and in dips. Those at the Fermi level are averaged over about 0.1 eV, so beside a steep edge they take in its tail.", "The rest of the states lies in shells that aren't named, such as most elements' outer s, or in no orbital, as between the atoms. Most metals' empty p shells aren't projected on, so their neighbours' counts and shares take in part of that weight.", "The d shell of Lu is wide enough to take in part of the neighbours' states, so its weight in the filled states and at the Fermi level can be too high.", "r²SCAN puts Lu's filled 4f levels too high, so their centre is too shallow.", "These states are calculated without spin–orbit coupling, which would split Lu 4f and Os 5d."], "caution": "The crystal's structure or ground state is in some doubt; see the notes after the results.", "values": {"filled_shells": {"Lu 5d": {"electrons_per_atom": 2.3, "centre_eV": -3.29, "lower_mark_eV": -8.4, "upper_mark_eV": -0.6}, "Lu 4f": {"electrons_per_atom": 14.0, "centre_eV": -4.22, "lower_mark_eV": -4.3, "upper_mark_eV": -4.1}, "Os 5d": {"electrons_per_atom": 7.1, "centre_eV": -2.5, "lower_mark_eV": -5.1, "upper_mark_eV": -0.5}, "Ge 4s": {"electrons_per_atom": 1.3, "centre_eV": -9.24, "lower_mark_eV": -10.9, "upper_mark_eV": -4.2}, "Ge 4p": {"electrons_per_atom": 2.9, "centre_eV": -3.58, "lower_mark_eV": -6.3, "upper_mark_eV": -0.9}}, "states_at_the_fermi_level_per_eV_per_atom": 0.83, "mean_states_per_eV_per_atom_in_ranges_from_the_fermi_level": {"−1.5 to 0 eV": 0.76, "−0.3 to 0 eV": 0.82, "0 to 0.3 eV": 0.72, "0 to 1.5 eV": 0.4}, "shares_at_the_fermi_level_percent": {"Os 5d": 66, "Ge 4p": 15, "Lu 5d": 10, "Ge 4s": 1, "Lu 4f": 1, "the rest": 7}, "states_at_the_fermi_level_per_eV_per_atom_of_its_element": {"Lu 5d": 0.36, "Lu 4f": 0.024, "Os 5d": 1.35, "Ge 4s": 0.017, "Ge 4p": 0.36}}, "structure": {"cell": {"a": 8.252}, "sites": [["Lu", "8c", 0.25, 0.25, 0.25], ["Os", "2a", 0, 0, 0], ["Os", "12d", 0.25, 0, 0.5], ["Ge", "12e", 0.3096, 0, 0]], "relaxed_in": "r²SCAN", "starting_structure": "a calculated one from the Materials Project"}, "ground_state": {"method": "r²SCAN", "program": "our DFT code", "energy_above_hull_meV_per_atom": 16, "magnetic_order": "ferromagnetic", "kind_of_order_is_decided_in_this_method": false}, "notes_on_the_results": {"notes": ["Within 1.5 eV of the Fermi level the density of states, per eV and atom and averaged over about 0.1 eV, is highest (1.09) at the lower end of that range. Within 1.5 eV of the Fermi level it is lowest (0.082) at the upper end of that range.", "The remaining notes are on the crystal's structure and ground state.", "The magnetic order is undecided, since the lowest states are too close to rank with confidence. DFT often gives a metal weak moments that the real one lacks, so this one's may not be real.", "The moments vanish in a run with spin–orbit coupling, so the magnetic order that is given may exist only without it."]}, "run_times": {"this_property": ["Our DFT code, r²SCAN single point with density of states (17 atoms, 6×6×6 k-mesh, 11×11×11 k-mesh for the density of states, spin-polarised): 56 s on 16 vCPUs (AMD EPYC)."]}}